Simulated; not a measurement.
{"material": "amorphous SiO₂/largely crystalline HfO₂ with an oxide layer of 50% Ag and 50% Dy", "family": "dipole layers between amorphous silica and largely crystalline hafnia", "design": {"dopant": "Ag", "codopant": "Dy", "share": 50}, "added_cations_1e14_per_cm2": {"Ag": 3.63, "Dy": 3.63}, "method": "Learned potentials made this structure. NEP89 quenched the two films, and PET-MAD relaxed them, and then, with every mass set to 25 u, melted the middle of the stack at 5000 K, held it at 3200 K for 4.5 ps, cooled it to 1400 K in 9 ps and then to 100 K, and relaxed it. r²SCAN in our DFT code at 500 eV (PAW, Γ point, dipole correction) then relaxed it for up to 12 steps, towards 0.12 eV/Å. Atoms tagged 0 stayed where the potentials put them, and those tagged 2 moved as one body. The undoped stacks' and crystalline oxides' values were calculated beforehand in our DFT code, with the same PAW files. A threshold shift is the vacuum step of a blank, which is the same stack with a layer of HfO₂, less this stack's. The learned potential is poor for open 4f shells, so it melted Y in place of Dy, and only the DFT relaxation tells the two apart. There Dy is trivalent, with its 4f electrons held in the core, so their levels are left out of the gap.", "check_against_measurements": "This method missed its check: for six elements, differences between mean shifts were 0.32 V off, where 0.25 was allowed and predicting no change gives 0.44. That supports a large change's direction, and not its size. The other quantities are unchecked. No measured shift was compared for Ag. Measured with Dy alone, in other stacks: about −0.25 V from a 1 nm cap, of which an unknown share reached the interface (Van Elshocht et al., Journal of Vacuum Science and Technology B 27, 209, 2009).", "limits": "There is no silicon channel, gate metal or fixed charge, and the layer was put at the interface by hand. The potentials have no explicit long-range electrostatics. PET-MAD's energies favour large dipoles more than r²SCAN's do, so it probably exaggerates differences between layers. The slab's free faces can set its gap. The melt's height is fixed by an assumed volume for each oxide, which the added thickness mostly repeats.", "note": "This is one small glass. Its step scatters from glass to glass by 0.6 to 1.2 V, depending on the layer, so only the mean of many is a prediction. A state's shares are as our DFT code divides it among the atoms, and another division would give other shares.", "caution": "Some of these results are doubtful; see the notes after them.", "zero_of_the_shifts": "The blank only adds HfO₂ to HfO₂, which should shift nothing, yet its vacuum step lies 0.26 ± 0.05 V from that of the stack with no layer, for an unknown cause. So the zero of these shifts is unsure by about that much, and those from the blank were mostly more negative than the measured ones.", "threshold_shift_of_all_cells_V": {"mean": -0.834, "standard_error": 0.084, "cells": 120, "mean_from_the_stack_with_no_layer": -0.566}, "r2SCAN": {"vacuum_step_hafnia_less_silica_eV": -1.304, "slab_gap_eV": 2.896, "highest_filled_state_shares": {"Si": 0.01, "O": 0.58, "Hf": 0.01, "Dy": 0.01, "Ag": 0.39}, "lowest_empty_state_shares": {"Si": 0.02, "O": 0.38, "Hf": 0.04, "Dy": 0.02, "Ag": 0.54}, "threshold_shift_V": -0.609, "largest_force_left_eV_per_angstrom": 0.093, "dopants": {"Ag": {"effective_coordination_number": 3.88, "oxygen_bond_angstrom": 2.365, "share_of_its_oxygens_on_Si": 0.76, "share_of_its_oxygens_on_Hf": 0.29}, "Dy": {"effective_coordination_number": 4.86, "oxygen_bond_angstrom": 2.27, "share_of_its_oxygens_on_Si": 0.75, "share_of_its_oxygens_on_Hf": 0.35}}, "Si_O_Si_bridges": 41, "oxygens_on_one_Si": 14, "O_O_bonds": 0}, "structure_from_the_learned_potentials": {"cell_angstrom": [10.5, 10.5, 29.0], "elements": "Si Si O O O O Si Si O Si Si Si O O Si O O O O O Si Si Si O Si Si O O Si Si O Si O O O O O Si Si O O O O O O O O O O O Si O Si O O O Si O O O Si O O O O O O O O Si Si O O O O O O O O Hf Hf O Hf Hf O O Hf O O Hf Hf O O O Hf O O O O O O O Hf O O Hf Hf Hf Hf O O Hf Hf O O O Hf Hf O O O O O O Hf O O Hf Hf O O O O Hf O O Hf O O O Hf O Hf O Dy O O Dy Ag O O O Ag Dy O Ag O Ag O Dy", "tags": "0101000101110111110101010110000011101111000110111011010110100001100110101222221122222221122112121212111111122221122122211121221212122111112211111111111111111111", "positions_angstrom": [[0.085, 1.847, 6.364], [0.999, 8.036, 9.334], [5.733, 1.923, 9.026], [6.026, 2.594, 13.847], [9.48, 2.924, 5.732], [9.494, 8.159, 6.304], [8.336, 3.964, 6.359], [1.451, 9.031, 12.353], [6.788, 7.422, 6.074], [3.346, 3.406, 11.483], [6.845, 1.111, 9.903], [3.344, 0.739, 15.504], [6.843, 3.628, 5.785], [10.313, 2.023, 12.668], [5.557, 9.054, 10.654], [1.752, 3.67, 11.726], [0.18, 9.352, 13.254], [2.644, 8.192, 12.997], [8.656, 5.58, 6.255], [9.471, 2.192, 16.046], [0.212, 9.227, 6.655], [3.535, 0.44, 12.395], [4.4, 2.756, 8.631], [0.071, 4.315, 17.901], [8.275, 7.118, 6.736], [8.888, 7.048, 9.73], [1.089, 8.596, 10.822], [4.267, 8.167, 5.292], [3.259, 9.254, 6.043], [3.869, 7.798, 8.411], [1.657, 8.867, 5.931], [5.261, 3.991, 6.046], [6.036, 5.171, 14.396], [8.339, 5.737, 10.466], [8.786, 8.279, 10.82], [4.216, 2.88, 5.421], [8.006, 9.521, 13.144], [5.869, 4.106, 13.2], [10.355, 7.73, 16.183], [3.661, 3.47, 9.886], [1.594, 2.156, 5.815], [10.28, 0.24, 6.168], [2.362, 7.375, 8.839], [4.669, 8.069, 9.772], [3.669, 9.814, 16.261], [8.092, 7.309, 8.356], [8.33, 1.468, 9.294], [6.451, 10.014, 9.704], [7.12, 4.354, 12.191], [3.715, 9.208, 7.613], [8.388, 5.333, 12.041], [6.382, 8.124, 11.667], [5.203, 6.975, 5.971], [8.24, 6.739, 12.91], [8.313, 3.641, 7.94], [2.057, 0.055, 12.051], [7.913, 8.202, 12.236], [0.012, 2.103, 7.965], [10.427, 6.828, 9.314], [4.516, 6.73, 7.411], [3.172, 1.799, 6.092], [5.078, 5.465, 5.346], [3.427, 1.845, 7.703], [3.79, 1.914, 11.889], [10.021, 3.263, 10.207], [3.462, 0.288, 5.535], [4.916, 3.97, 7.658], [4.107, 1.985, 16.24], [6.886, 1.318, 11.486], [9.313, 2.744, 8.833], [0.112, 3.327, 11.765], [0.502, 9.185, 8.273], [0.163, 0.75, 18.001], [4.291, 4.284, 21.895], [1.814, 2.528, 23.653], [4.623, 6.033, 23.706], [9.873, 2.526, 23.707], [1.814, 6.031, 23.653], [4.045, 0.42, 13.976], [9.301, 5.958, 18.274], [3.18, 9.53, 22.18], [7.063, 9.532, 23.651], [5.768, 7.779, 23.281], [0.517, 4.276, 23.282], [4.291, 0.781, 21.896], [1.763, 7.781, 21.694], [0.516, 7.777, 23.281], [5.367, 7.75, 17.914], [8.043, 4.293, 17.983], [0.519, 0.776, 23.282], [8.431, 9.529, 22.179], [2.8, 7.737, 18.083], [2.866, 6.013, 20.01], [9.543, 0.778, 21.895], [3.995, 2.665, 18.243], [7.013, 7.777, 21.694], [5.622, 2.284, 19.389], [1.814, 9.528, 23.653], [0.37, 2.535, 19.689], [7.065, 6.032, 23.654], [5.625, 6.046, 19.752], [2.892, 9.422, 20.046], [6.74, 4.251, 19.512], [4.224, 6.211, 16.185], [0.115, 7.718, 17.889], [1.464, 7.726, 19.609], [1.421, 4.29, 19.584], [3.18, 6.033, 22.18], [5.766, 0.779, 23.282], [4.622, 9.529, 23.706], [7.061, 2.528, 23.651], [3.983, 9.375, 18.286], [9.426, 9.597, 18.254], [9.874, 6.027, 23.704], [1.763, 4.28, 21.696], [9.215, 6.543, 16.16], [8.43, 2.526, 22.181], [8.431, 6.028, 22.179], [4.62, 2.533, 23.708], [8.166, 9.52, 20.038], [2.893, 2.645, 20.024], [9.802, 4.619, 12.402], [9.541, 4.275, 21.896], [8.141, 2.555, 19.987], [3.18, 2.532, 22.179], [7.013, 0.779, 21.695], [3.087, 0.771, 18.318], [5.766, 4.281, 23.283], [9.461, 2.502, 18.038], [7.011, 4.281, 21.697], [5.644, 9.732, 19.414], [1.763, 0.782, 21.695], [9.542, 7.778, 21.892], [6.727, 7.808, 19.539], [8.111, 6.001, 19.984], [5.288, 4.3, 18.008], [6.958, 0.791, 19.639], [2.745, 4.304, 17.999], [4.292, 7.781, 21.893], [9.873, 9.527, 23.706], [1.492, 0.787, 19.582], [0.289, 6.032, 19.77], [4.149, 6.035, 18.276], [1.814, 0.989, 15.207], [6.521, 6.865, 15.732], [4.719, 10.025, 11.718], [8.045, 7.811, 18.068], [6.338, 0.402, 13.32], [1.481, 5.218, 16.196], [5.625, 8.36, 14.73], [1.238, 7.355, 15.479], [9.788, 9.276, 16.124], [9.521, 0.265, 11.36], [3.446, 7.92, 14.961], [4.394, 4.282, 12.408], [7.735, 2.649, 15.085], [0.367, 9.486, 19.738], [4.147, 4.111, 15.447], [8.102, 0.725, 18.016], [10.36, 0.613, 14.575]]}, "structure_after_r2SCAN": {"cell_angstrom": [10.5, 10.5, 29.0], "elements": "Si Si O O O O Si Si O Si Si Si O O Si O O O O O Si Si Si O Si Si O O Si Si O Si O O O O O Si Si O O O O O O O O O O O Si O Si O O O Si O O O Si O O O O O O O O Si Si O O O O O O O O Hf Hf O Hf Hf O O Hf O O Hf Hf O O O Hf O O O O O O O Hf O O Hf Hf Hf Hf O O Hf Hf O O O Hf Hf O O O O O O Hf O O Hf Hf O O O O Hf O O Hf O O O Hf O Hf O Dy O O Dy Ag O O O Ag Dy O Ag O Ag O Dy", "tags": "0101000101110111110101010110000011101111000110111011010110100001100110101222221122222221122112121212111111122221122122211121221212122111112211111111111111111111", "positions_angstrom": [[0.085, 1.847, 6.364], [0.954, 7.962, 9.257], [5.733, 1.923, 9.026], [5.814, 2.432, 13.592], [9.48, 2.924, 5.732], [9.494, 8.159, 6.304], [8.336, 3.964, 6.359], [1.419, 8.938, 12.203], [6.788, 7.422, 6.074], [3.23, 3.462, 11.393], [6.845, 1.051, 9.845], [3.085, 0.67, 15.184], [6.843, 3.628, 5.785], [10.254, 1.979, 12.492], [5.546, 9.126, 10.502], [1.656, 3.779, 11.687], [0.186, 9.207, 13.152], [2.658, 8.111, 12.748], [8.656, 5.58, 6.255], [9.248, 2.117, 15.713], [0.212, 9.227, 6.655], [3.384, 0.44, 12.139], [4.4, 2.756, 8.631], [-0.245, 4.216, 17.51], [8.275, 7.118, 6.736], [8.883, 7.001, 9.706], [0.931, 8.457, 10.749], [4.267, 8.167, 5.292], [3.259, 9.254, 6.043], [3.869, 7.798, 8.411], [1.657, 8.867, 5.931], [5.261, 3.991, 6.046], [5.99, 5.009, 14.318], [8.299, 5.705, 10.43], [8.764, 8.242, 10.783], [4.216, 2.88, 5.421], [8.116, 9.511, 13.201], [5.772, 3.995, 13.091], [10.108, 7.605, 15.807], [3.602, 3.525, 9.814], [1.594, 2.156, 5.815], [10.28, 0.24, 6.168], [2.362, 7.375, 8.839], [4.744, 7.979, 9.741], [3.439, 9.76, 15.953], [8.092, 7.309, 8.356], [8.341, 1.464, 9.289], [6.43, 9.991, 9.462], [7.025, 4.294, 12.083], [3.715, 9.208, 7.613], [8.278, 5.302, 12.002], [6.39, 8.463, 11.708], [5.203, 6.975, 5.971], [8.077, 6.729, 12.834], [8.313, 3.641, 7.94], [1.936, -0.038, 11.773], [7.944, 8.251, 12.217], [0.012, 2.103, 7.965], [10.396, 6.744, 9.207], [4.516, 6.73, 7.411], [3.172, 1.799, 6.092], [5.078, 5.465, 5.346], [3.427, 1.845, 7.703], [3.565, 1.944, 11.746], [9.996, 3.35, 10.158], [3.462, 0.288, 5.535], [4.916, 3.97, 7.658], [3.848, 1.924, 15.898], [6.898, 1.047, 11.438], [9.313, 2.744, 8.833], [0.042, 3.357, 11.716], [0.502, 9.185, 8.273], [-0.175, 0.632, 17.629], [3.919, 4.178, 21.489], [1.442, 2.422, 23.247], [4.251, 5.927, 23.301], [9.501, 2.42, 23.302], [1.442, 5.925, 23.248], [3.841, 0.319, 13.717], [8.996, 5.84, 17.887], [2.808, 9.424, 21.774], [6.691, 9.426, 23.246], [5.396, 7.673, 22.876], [0.145, 4.17, 22.877], [3.919, 0.675, 21.49], [1.391, 7.675, 21.288], [0.144, 7.671, 22.875], [5.047, 7.677, 17.534], [7.72, 4.19, 17.598], [0.147, 0.67, 22.877], [8.059, 9.423, 21.774], [2.494, 7.66, 17.672], [2.526, 5.914, 19.606], [9.171, 0.672, 21.489], [3.665, 2.586, 17.86], [6.641, 7.671, 21.288], [5.299, 2.173, 18.982], [1.442, 9.423, 23.247], [0.04, 2.437, 19.292], [6.693, 5.926, 23.248], [5.292, 5.96, 19.354], [2.536, 9.324, 19.661], [6.405, 4.151, 19.109], [4.016, 6.113, 15.809], [-0.191, 7.585, 17.516], [1.141, 7.614, 19.198], [1.099, 4.194, 19.171], [2.808, 5.927, 21.774], [5.394, 0.673, 22.876], [4.25, 9.424, 23.301], [6.689, 2.423, 23.246], [3.666, 9.297, 17.948], [9.106, 9.492, 17.854], [9.502, 5.921, 23.299], [1.391, 4.174, 21.291], [8.959, 6.423, 15.768], [8.058, 2.421, 21.775], [8.058, 5.922, 21.774], [4.248, 2.427, 23.302], [7.831, 9.4, 19.622], [2.553, 2.562, 19.628], [9.687, 4.597, 12.409], [9.169, 4.169, 21.49], [7.807, 2.443, 19.59], [2.808, 2.426, 21.774], [6.641, 0.673, 21.29], [2.751, 0.685, 17.949], [5.393, 4.175, 22.878], [9.14, 2.409, 17.678], [6.639, 4.175, 21.291], [5.318, 9.638, 19.059], [1.391, 0.676, 21.289], [9.17, 7.672, 21.487], [6.405, 7.708, 19.133], [7.773, 5.912, 19.581], [4.962, 4.205, 17.644], [6.628, 0.691, 19.231], [2.42, 4.227, 17.587], [3.92, 7.676, 21.487], [9.501, 9.421, 23.301], [1.15, 0.678, 19.184], [-0.046, 5.924, 19.388], [3.833, 5.942, 17.875], [1.557, 0.908, 14.909], [6.38, 6.837, 15.484], [4.57, 10.102, 11.404], [7.695, 7.672, 17.618], [6.168, 0.065, 13.237], [1.081, 4.985, 15.626], [5.505, 8.402, 14.476], [1.014, 7.227, 15.148], [9.524, 9.145, 15.78], [9.627, 0.221, 11.062], [3.257, 7.863, 14.753], [4.302, 4.289, 12.323], [7.497, 2.457, 14.79], [0.03, 9.362, 19.341], [3.768, 4.052, 15.04], [7.765, 0.605, 17.599], [10.08, 0.489, 14.271]]}, "notes_on_the_results": {"known_limit": "Where our DFT code holds a lanthanide's 4f shell in the core, it uses pslibrary's PAW files with an added f projector. That projector was set by agreement with VASP, so a repeat in VASP isn't wholly independent. "}, "run_times": ["melt and quench of 2 cells with the learned potential PET-MAD, 64 runs (160 atoms): 2,062 to 4,887 s each on 4 vCPUs (AMD EPYC, Intel Xeon).", "r²SCAN relaxation in our DFT code, 120 runs (160 atoms): 135 to 909 s each on 16 vCPUs (AMD EPYC, Intel Xeon).", "HSE06 single point in our DFT code, 3 runs (160 atoms): 547 to 818 s each on 16 vCPUs (AMD EPYC)."]}